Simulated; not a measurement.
{"formula": "NaCuNiF6", "space_group": "P-31c", "property": "refractive index and optical absorption", "method": {"name": "r²SCAN+U by independent particles, moved to HSE06's gap, without excitons, local fields, phonons or spin–orbit coupling", "program": "dft", "known_error": "We have no test on magnets, and in our tests on 54 other crystals with direct gaps over 1.2 eV, it missed the refractive index measured below the gap by 3% on average."}, "notes": ["In a magnet one shift for all transitions is crude, and those within an ion's own shell, which colour many such crystals, are missing.", "The onsets share the error of HSE06's gap. In our tests on 44 magnetic insulators of 3d metals, HSE06 missed the measured gap, mostly an edge of absorption, by 0.7 eV on average, and was usually too wide.", "The remaining notes are on the crystal's structure and ground state.", "r²SCAN+U can choose the wrong magnetic order, or give one to a crystal that really has none."], "caution": "The crystal's structure or ground state is in some doubt; see the notes after the results.", "values": {"refractive_index_at_long_wavelengths": 1.63, "electronic_permittivity": 2.64, "refractive_index_at_589_nm": 1.73, "refractive_index_at_589_nm_by_polarisation": {"across c": 1.79, "along c": 1.62}, "birefringence_at_long_wavelengths": 0.095, "birefringence_at_589_nm": 0.169, "abbe_number": null, "onset_of_direct_absorption_at_1_per_μm_eV": 2.62, "onset_above_band_gap_eV": 0.0, "onset_of_direct_absorption_at_10_per_μm_eV": 2.65, "direct_absorption_at_589_nm_per_μm": 0, "efficiency_of_an_ideal_solar_cell_0.5_μm_thick_by_direct_absorption_percent": 7.3}, "structure": {"cell": {"a": 5.114, "c": 9.741}, "sites": [["Na", "2b", 0, 0, 0], ["Cu", "2c", "1/3", "2/3", 0.25], ["Ni", "2d", "2/3", "1/3", 0.25], ["F", "12i", 0.016, 0.3676, 0.1421]], "relaxed_in": "r²SCAN+U (U = 2.4 eV on Ni)", "starting_structure": "a calculated one from the Alexandria database"}, "ground_state": {"method": "r²SCAN+U", "program": "dft", "energy_above_hull_meV_per_atom": 0, "magnetic_order": "antiferromagnetic", "kind_of_order_is_decided_in_this_method": false}, "notes_on_the_results": {"notes": ["Every transition is moved up by 1.09 eV, which makes the least direct gap 2.62 eV, as in HSE06. That is also its band gap.", "The transition across r²SCAN+U's least direct gap, at L, is forbidden or nearly so: its Kane energy 2|p|²/m is under 0.01 eV. No transition at that point up to 3.0 eV higher has a mean Kane energy of 1 eV. But absorption is strong just above that gap, so the transition across the least direct gap doesn't describe the edge.", "Up to 10 eV, the mean ε₂, smoothed by 0.1 eV, has 6 peaks, of which the lowest in energy and the most prominent are 2.2 at 2.7 eV, 3.3 at 4.5 eV, 3.0 at 6.1 eV and 1.2 at 8.9 eV.", "The mean index rises by 0.3011 from 656 to 486 nm, for an Abbe number of 2.4, which doesn't count, since the crystal absorbs at or near those wavelengths.", "Sunlight (AM1.5G) offers 4.8 mA/cm² above the band gap of 2.62 eV, of which a film 500 nm thick on a mirror, with no reflection at its front, absorbs 3.4. With only the radiative loss of a perfect absorber with that gap, a film's efficiency would be 7.3%.", "The remaining notes are on the crystal's structure and ground state.", "The magnetic order is undecided, since the lowest states are too close to rank with confidence.", "The crystal has moments on Cu, which has no U, and in our tests on such compounds the gap in r²SCAN+U was typically a third of HSE06's."]}, "run_times": {"this_property": ["HSE06 single point with band energies (18 atoms, 48 k-points, bands at 2 k-points, spin-polarised): 47 s on 16 vCPUs (AMD EPYC).", "r²SCAN+U single point with independent-particle optics (18 atoms, 256 k-points, 148 bands, k·p interpolation between the k-points, spin-polarised): 35 s on 16 vCPUs (AMD EPYC).", "r²SCAN+U single point with independent-particle optics (18 atoms, 256 k-points, 1 k-point for the optics, 36 empty bands, spin-polarised): 26 s on 16 vCPUs (AMD EPYC).", "Together these used 29 vCPU-minutes."]}}